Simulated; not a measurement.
{"formula": "Y4Ni3Al", "space_group": "Pmm2", "property": "surface energy and work function", "of": {"face": "(0 0 1)", "terminations": ["Y, with Ni at 0.69 Å, Ni at 2.05 Å, Y at 2.74 Å and Y at 5.07 Å beneath it as cut", "Y, with Ni at 0.92 Å beneath it as cut"]}, "method": {"name": "r²SCAN on a slab", "program": "dft", "known_error": "In our r²SCAN tests, work functions were 0.2 eV too low on average and up to 0.7 (37 faces of 16 crystals), and five elements' mean surface energies within 21% of measurement; compounds' are untested."}, "notes": ["The slab has no spin, so any moment that Ni would take up at the face is left out.", "The surface stress is rough: in our test on one face of a metal, it went from 0.8 to 1.9 N/m with the mesh and the thickness.", "The slab's two sides differ, so its energy and stress are their means, and any pair of numbers is in the order of the terminations.", "The slab is bare and stoichiometric. A learned potential (PET-OMat) chose its cut and starting positions, from which r²SCAN relaxed it, with its middle held. A reconstruction may have been missed, and no other thickness was tried."], "values": {"mean_surface_energy_J_per_m2": 0.96, "work_function_eV": [2.78, 2.96], "mean_tensile_surface_stress_averaged_over_directions_N_per_m": 1.6, "outer_atoms_move_out_from_slab_middle_A": [{"Y": 0.0}, {"Y": -0.02}]}, "structure": {"cell": {"a": 3.795, "b": 4.3, "c": 10.414}, "sites": [["Y", "1a", 0, 0, 0], ["Y", "1b", 0, 0.5, 0.3045], ["Y", "1c", 0.5, 0, 0.5129], ["Y", "1d", 0.5, 0.5, 0.7757], ["Ni", "1a", 0, 0, 0.7096], ["Ni", "1b", 0, 0.5, 0.5788], ["Ni", "1c", 0.5, 0, 0.2162], ["Al", "1d", 0.5, 0.5, 0.0845]], "relaxed_in": "r²SCAN", "starting_structure": "a calculated one from the Alexandria database", "slab": {"atoms": 16, "thickness_A": 20.8, "surface_cell": {"a": 3.8, "b": 4.3, "gamma": 90.0}}}, "ground_state": {"method": "r²SCAN", "program": "dft", "energy_above_hull_meV_per_atom": 58, "magnetic_order": "none"}, "notes_on_the_results": {"notes": ["The cut breaks 24.5 Y–Y (3.60 Å) and 12.3 Y–Ni (2.86 to 3.09 Å) bonds per nm², for the two new faces together.", "Another cut of this face gives 0.9 J/m², as the mean of its two sides."]}, "run_times": {"this_property": ["The learned potential PET-OMat, first guess at the structure, which DFT may not use (8 atoms): 10 s on 4 vCPUs (Intel Xeon).", "The learned potential PET-OMat, screening and relaxations of candidate slabs, 3 runs (at most 112 atoms): from 32 s (1 face) to 3.7 min (12 faces) on 16 vCPUs (AMD EPYC), summing to 5.0 min.", "r²SCAN relaxation in a fixed cell, 5 runs (cell with vacuum): from 28 s (16 atoms, 90 k-points, 5 steps) to 2.3 min (24 atoms, 40 k-points, 6 steps) on 16 vCPUs, summing to 5.1 min.", "r²SCAN single point, 8 runs: from 17 s (8 atoms, 1,365 k-points) to 55 s (8 atoms, 1,275 k-points) on 16 vCPUs, summing to 4.8 min.", "Together these used 4.0 vCPU-hours.", "These runs were for 5 cuts of its faces together."]}}